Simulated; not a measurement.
{"formula": "Hf4V2Al3C3", "space_group": "C2/c", "property": "relaxed structure and formation energy", "method": {"name": "r²SCAN", "program": "dft", "known_error": "On magnetic metals in our tests, it missed measured formation enthalpies by 0.08 eV per atom and volumes by 2% on average. Its competing phases and elements may have used any of our builds. Put on one zero, their energies agreed within 0.13 meV per atom in nine of ten, but about one magnetic run in fifty ended in another state."}, "notes": ["A learned potential took the relaxation's first steps, and DFT finished it. No distortion of lower symmetry was looked for, except any that an order of spins or orbitals brings, so the crystal may be unstable against one.", "The values with spin–orbit coupling rest on a further run, with no atom moved and the spins started along c. All the others leave it out.", "The hull is built from a list of measured and predicted phases of these elements, in the same method. Most of those were relaxed by a learned potential and then loosely by DFT, which in a few left the potential's cell as it was.", "In our tests the cohesive energies of 22 transition metals missed by 0.4 eV per atom on average, and a compound carries its elements' errors in proportion.", "The states at the Fermi level are averaged over about 0.1 eV.", "A label such as Hf1 counts that element's sites, in the structure's order.", "The formation energy is relative to hcp Hf, bcc V, fcc Al and graphite.", "Our list of phases has no other structure of this formula, so none was compared."], "caution": "Some of these results are doubtful; see the notes after them.", "values": {"formation_energy_eV_per_atom": -0.676, "energy_above_hull_meV_per_atom": 80, "cohesive_energy_eV_per_atom": 6.38, "band_gap_eV": 0.0, "states_at_fermi_level_per_eV_per_atom": 0.34, "unenhanced_sommerfeld_coefficient_mJ_per_K2_per_mol_of_atoms": 0.81, "density_g_per_cm3": 8.75, "volume_Å3_per_atom": 14.75, "magnetic_order": "antiferromagnetic", "kind_of_order_is_decided_in_this_method": false, "net_moment_μB_per_formula_unit": 0.0, "formation_energy_with_spin_orbit_eV_per_atom": -0.678, "band_gap_with_spin_orbit_eV": 0.0, "states_at_fermi_level_with_spin_orbit_per_eV_per_atom": 0.34, "dimensions_of_bonding": 3, "is_polar": false, "nearest_neighbours_Å": {"V–C": 2.06, "Hf–C": 2.23, "Al–Al": 2.73}, "neighbours": {"Hf1 and Hf2": "3 C at 2.23 to 2.26 Å, 3 Al at 2.90 to 2.91 Å, 4 V at 2.97 to 3.18 Å and 5 Hf at 3.13 to 3.18 Å", "V": "3 C (2 at 2.06 and 1 at 2.09 Å), 1 V at 2.81 Å, 3 Al (2 at 2.85 and 1 at 2.87 Å) and 8 Hf (2 at 2.97, 4 at 3.14 and 2 at 3.18 Å)", "Al1 and Al2": "2 Al at 2.73 Å, 2 V at 2.85 to 2.87 Å and 4 Hf at 2.90 to 2.91 Å", "C1": "2 V at 2.09 Å and 4 Hf at 2.23 Å [CV₂Hf₄ octahedron, angles 87 to 93°]", "C2": "2 V at 2.06 Å and 4 Hf (2 at 2.24 and 2 at 2.26 Å) [CV₂Hf₄ octahedron, angles 86 to 96°]"}, "lowest_mixture_of_other_formulas": [{"formula": "HfC", "space_group": "Fm-3m", "share_of_atoms": 0.333, "formation_energy_eV_per_atom": -1.086, "structure_is_from": "the Materials Project"}, {"formula": "Hf2VAl3", "space_group": "R-3m", "share_of_atoms": 0.333, "formation_energy_eV_per_atom": -0.486, "structure_is_from": "Alexandria"}, {"formula": "Hf2V4Al3C3", "space_group": "C2/c", "share_of_atoms": 0.333, "formation_energy_eV_per_atom": -0.696, "structure_is_from": "OQMD"}], "energy_above_that_mixture_meV_per_atom": 80}, "structure": {"cell": {"a": 9.435, "b": 5.454, "c": 14.121, "beta": 102.91}, "sites": [["Hf", "8f", 0.115, 0.0802, 0.0933], ["Hf", "8f", 0.2169, 0.0846, 0.4066], ["V", "8f", 0.0589, 0.4156, 0.9231], ["Al", "4e", 0, 0.871, 0.25], ["Al", "8f", 0.1445, 0.4387, 0.2489], ["C", "4c", 0.25, 0.25, 0], ["C", "8f", 0.0799, 0.26, 0.5001]], "relaxed_in": "r²SCAN", "before_relaxation": {"source": "a calculated one from the Open Quantum Materials Database", "space_group": "C2/c", "cell": {"a": 9.464, "b": 5.472, "c": 14.151, "beta": 102.93}, "sites": [["Hf", "8f", 0.1148, 0.0799, 0.093], ["Hf", "8f", 0.2171, 0.0846, 0.407], ["V", "8f", 0.0592, 0.4153, 0.9234], ["Al", "4e", 0, 0.8707, 0.25], ["Al", "8f", 0.1447, 0.4377, 0.2488], ["C", "4c", 0.25, 0.25, 0], ["C", "8f", 0.0802, 0.2595, 0.5]]}}, "notes_on_the_results": {"notes": ["Through its 3 C, each Hf shares edges with 2 Hf and 1 V, and corners with 5 Hf (Hf–C–Hf 88 to 180°) and 4 V. Through its 3 C, V shares edges with 2 Hf and 1 V, and corners with 8 Hf and 1 V (V–C–V 180°). That count leaves out Al.", "The magnetic order is undecided, since the lowest states are too close to rank with confidence. Only some starts reach its moments, and DFT often gives such a metal moments that the real one lacks, so this one's may not be real."]}, "run_times": {"relaxation_and_ground_state": ["The learned potential PET-OMat, first guess at the structure, which DFT may not use (24 atoms): 12 s on 4 vCPUs (AMD EPYC).", "r²SCAN single point, 17 runs: from 16 s (24 atoms, 147 k-points, light settings) to 4.2 min (48 atoms, 72 k-points, spin-polarised, light settings) on 16 vCPUs (Intel Xeon), summing to 21 min.", "r²SCAN relaxation (24 atoms, 120 k-points, 6 steps): 36 s on 16 vCPUs (Intel Xeon).", "r²SCAN single point with band energies (24 atoms, 243 k-points, bands at 292 k-points, spin-polarised): 7.0 min on 16 vCPUs (Intel Xeon).", "r²SCAN single point with density of states (24 atoms, 54 k-points, 432-point k-mesh for the density of states, spin-polarised): 2.3 min on 16 vCPUs (Intel Xeon).", "r²SCAN+SOC single point with density of states (24 atoms, 54 k-points, 432-point k-mesh for the density of states): 4.0 min on 16 vCPUs (Intel Xeon).", "Together these used 9.4 vCPU-hours."]}}